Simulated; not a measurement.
{"property": "hyperfine couplings of a paramagnetic defect, as ESR and ENDOR would see them", "host": "monoclinic HfO₂", "formula": "HfO2", "defect": "La on a site of Hf next to Si on a site of Hf", "symbol": "La_Hf–Si_Hf", "charge": 0, "spin_S": "1/2", "method": "Every coupling is calculated by DFT, and not measured, in the plane-wave PAW program VASP 6.6.1 (a patched build), with the tensors as in Szász, Hornos, Marsman and Gali (Phys. Rev. B 88, 075202). Each is under its method's name: the screened hybrid HSE06; DD-PBE0, an unscreened hybrid with a share of 1/ε∞ = 0.22 of exact exchange (with ε∞ from r²SCAN in our DFT code); the meta-GGA r²SCAN; or the GGA PBEsol. With less exact exchange a trapped carrier tends to spread further. The cell has 144 sites, on r²SCAN's lattice from our DFT code, with the Γ point alone, a cutoff of 400 eV and the PAW files Hf_sv, La_GW, O and Si_GW. The starting structure and the spin came from an earlier search over sites, shapes and spins, in r²SCAN and HSE06 in our DFT code. HSE06 relaxed it at that spin, aiming at forces under 0.05 eV/Å. Each method was then made self-consistent at that one structure and spin, from HSE06's orbitals. The contact term includes VASP's perturbative term for the core's polarisation at O, which VASP finds with a GGA's potential in every method. It leaves out the frozen core's polarisation at Hf, La and Si. No quadrupole coupling is given for La and Hf, as the field gradient there depends too much on the PAW file or on spin–orbit coupling. The calculation is scalar-relativistic, with no spin–orbit coupling, and so has no g shift and no orbital term. It has no vibrations either. Nuclear spins, moments and abundances are from EasySpin's table, after Stone (IAEA INDC(NDS)-0658 and 0650).", "lab_check": "For nuclei other than transition-metal guests' own, the method passed its check against 73 measured couplings of 45 centres: HSE06's median error in a coupling's size was 7%, with 65 within 30%. DD-PBE0's was 7%, r²SCAN's 10% and PBEsol's 19%. HSE06's median error in 16 measured quadrupole couplings' sizes was 8%, and 58 of 71 centres had the point group of their source's model. Signs weren't checked, and many of the measured values were read from abstracts or from others' tables. Another 8 measured centres have no finished calculation.", "known_error": "In tests in HSE06 on a few centres, the largest coupling of the atom with the most spin changed by up to 7% in a cell twice as large (5 centres, in SiC, AlN, Si₃N₄ and HfO₂), by up to 3% with a higher cutoff and finer grids (9 centres), and by under 1% when relaxed further (10). In the first two of those tests, weaker couplings changed by up to 11% and 6%. All of those were at the Γ point. For five more centres in smaller cells of InGaZnO₄, In₂O₃ and ZnO, three of them at a mean-value point, the higher cutoff and finer grids changed none by over 4%. In narrower gaps the spin reaches further, and the errors are larger: for Se⁺ in Si, in PBEsol, 512 sites on a mesh changed the nearest Si's coupling by about 20%, and a weaker one by over a factor of two. Each PAW file was tested on a few small radicals or free ions, against all-electron X2C in PySCF in the same functional, with the coupling's operator by our own code. Each isotope below has VASP's error in a for the worst test with s-like spin, and for the worst with pure p or d spin, whose a comes from polarisation alone, where there was such a test. Those errors are percentages of the all-electron HSE06 value, and a positive one lies on the side away from zero. With p or d spin, much of r²SCAN's and PBEsol's difference from HSE06 in a is this error in the core's treatment, so b and the atoms' spins compare the functionals more fairly. The field gradients weren't tested in that way. Quadrupole couplings of B, Zn, Ga, Ge and In may be somewhat off. Searching 61 defects again, with three times the random moves, found a lower state at 7 of their 183 stable charges (4%).", "definitions": "Couplings are for H = S·A·I, with the state's whole spin S, and include the sign of the isotope's magnetic moment. The isotropic part a is the contact term. The axial part b is half of the dipolar principal value of largest size, so an axial tensor has a + 2b along its axis and a − b across it. At g = 2, 28.0 MHz splits a line by 1 mT. Vzz is the electric field gradient's principal value of largest size, and η is |Vxx − Vyy|/|Vzz|. In the methods other than HSE06, b and Vzz are from the principal values whose axes lie nearest to HSE06's. An atom's spin is the net spin, in electrons, of all the space that is nearer to it than to any other atom, so a vacancy's is shared among its neighbours. The parts by angular momentum are those within its PAW sphere, which misses much of a diffuse orbital and can take in some of a neighbour's. Places are in Å from the defect's middle. They and the axes are in the Cartesian frame of the primitive cell below. A small v is a vacancy.", "notes": ["The search met a lower state, at this charge or another, in which the host had rearranged further or another defect had formed. That state wasn't taken as a start."], "structure_in_HSE06": {"in_words": "One La lies 0.35 Å from a 7-fold site of Hf, with 7 O at 2.22 to 2.60 Å. One Si lies 0.46 Å from a 7-fold site of Hf, with 5 O at 1.67 to 1.84 Å. Those two atoms are 3.74 Å apart.", "atoms_as_element_x_y_z_spin": ["La -1.23 1.39 0.25 0.01", "Si 1.23 -1.39 -0.25 0.00", "O -0.28 -2.11 -0.33 0.01", "O 0.96 0.05 0.69 0.42", "O 2.31 -2.41 -1.23 0.00", "O 1.99 -2.27 1.16 0.00", "O 0.69 -0.42 -1.73 0.01", "O -0.30 3.31 -0.39 0.00", "O -2.26 -0.05 -1.19 0.00", "O -0.62 2.22 2.36 0.00", "O -2.67 -0.08 1.58 0.00", "O -2.65 2.65 -1.37 0.00", "O -3.07 2.71 1.39 0.00", "O 3.12 0.20 -1.16 0.00", "O 2.76 0.22 1.74 0.54"]}, "spin_on_all_atoms_by_element": {"HSE06": {"Hf": -0.02, "La": 0.01, "O": 1.02, "Si": 0.0}, "DD-PBE0": {"Hf": -0.02, "La": 0.01, "O": 1.02, "Si": 0.0}, "r²SCAN": {"Hf": -0.02, "La": 0.01, "O": 1.02, "Si": 0.0}, "PBEsol": {"Hf": -0.01, "La": 0.01, "O": 1.0, "Si": 0.0}}, "isotopes": {"¹³⁹La": {"I": "7/2", "γ/2π_MHz/T": 6.061, "Q_barn": 0.2, "natural_abundance_percent": 99.91, "tests_on_radicals": {"with pure d spin": "none", "with s-like spin": {"all_electron_a_in_HSE06_MHz": 2920, "VASP's_error_percent": {"HSE06": -8, "r²SCAN": -11, "PBEsol": -17}}, "VASP's_error_in_b_in_HSE06_percent": -2}}, "²⁹Si": {"I": "1/2", "γ/2π_MHz/T": -8.465, "natural_abundance_percent": 4.6832, "tests_on_radicals": {"with s-like spin": {"all_electron_a_in_HSE06_MHz": -416, "VASP's_error_percent": {"HSE06": 1, "r²SCAN": -5, "PBEsol": 2}}, "with pure p spin": {"all_electron_a_in_HSE06_MHz": -145, "VASP's_error_percent": {"HSE06": 3, "r²SCAN": -15, "PBEsol": 8}}, "VASP's_error_in_b_in_HSE06_percent": -1}}, "¹⁷O": {"I": "5/2", "γ/2π_MHz/T": -5.774, "Q_barn": -0.0256, "natural_abundance_percent": 0.038, "tests_on_radicals": {"with s-like spin": {"all_electron_a_in_HSE06_MHz": -275, "VASP's_error_percent": {"HSE06": 3, "r²SCAN": 15, "PBEsol": 6}}, "with pure p spin": {"all_electron_a_in_HSE06_MHz": -58.8, "VASP's_error_percent": {"HSE06": 5, "r²SCAN": 69, "PBEsol": 19}}, "VASP's_error_in_b_in_HSE06_percent": 2}}, "¹⁷⁷Hf": {"I": "7/2", "γ/2π_MHz/T": 1.728, "Q_barn": 3.37, "natural_abundance_percent": 18.6, "tests_on_radicals": {"with pure d spin": "none", "with s-like spin": {"all_electron_a_in_HSE06_MHz": 511, "VASP's_error_percent": {"HSE06": 10, "r²SCAN": 10, "PBEsol": 12}}, "VASP's_error_in_b_in_HSE06_percent": -7}}}, "about_the_shells": "No symmetry was imposed on the runs. The approximate point group has those of the crystal's operations that keep the nearby atoms within 0.07 Å (0.2 Å in a flexible network, if its bonds match), and the main spins and their couplings within 15%, in HSE06 or on a mesh if one was run. Spins and tensors are averaged over it, since the supercell and its k-point often have less symmetry than the defect. Where they split like nuclei by more than that, the group found is too low. A shell is the nuclei of one element that lie about as far from the defect's middle and whose principal values match within about 5% of the largest, by symmetry or by chance. Its values are their mean, and its place, neighbours and axis are those of one of them. Only the defect's own atoms, those with the most spin and the most strongly coupled are given, and none that lies nearly as close to the defect's image in the next cell. The values are for one frozen structure, whose spin can be gathered on fewer atoms than ESR finds. A real centre that hops or tunnels between like distortions shows their average, and one on another of the host's sites may differ.", "approximate_point_group": "C1", "shells": [{"nucleus": "¹³⁹La", "count": 1, "role": "the defect's own", "place_Å": "-1.23 1.39 0.25", "from_the_nearest_atom_with_the_most_spin_Å": 4.41, "neighbours": "7 O at 2.22 to 2.60 Å", "spin_on_each_atom": {"HSE06": 0.006, "DD-PBE0": 0.006, "r²SCAN": 0.006, "PBEsol": 0.008}, "spin_in_its_sphere_in_HSE06": {"s": 0.001, "p": 0.004, "f": 0.001}, "isotropic_a_MHz": {"HSE06": 35.8, "DD-PBE0": 36.5, "r²SCAN": 44.4, "PBEsol": 38.7}, "axial_b_MHz": {"HSE06": 9.62, "DD-PBE0": 9.82, "r²SCAN": 10.8, "PBEsol": 11.8}, "principal_values_in_HSE06_MHz": [55.1, 26.4, 26.0], "axis_of_b_in_HSE06": "0.74 -0.65 0.18"}, {"nucleus": "²⁹Si", "count": 1, "role": "the defect's own", "place_Å": "1.23 -1.39 -0.25", "from_the_nearest_atom_with_the_most_spin_Å": 2.99, "neighbours": "5 O at 1.67 to 1.84 Å", "spin_on_each_atom": {"HSE06": -0.003, "DD-PBE0": -0.003, "r²SCAN": -0.004, "PBEsol": -0.002}, "spin_in_its_sphere_in_HSE06": {"s": -0.002, "p": -0.003, "d": 0.001}, "isotropic_a_MHz": {"HSE06": 16.5, "DD-PBE0": 16.1, "r²SCAN": 17.4, "PBEsol": 14.7}, "axial_b_MHz": {"HSE06": -0.39, "DD-PBE0": -0.41, "r²SCAN": -0.3, "PBEsol": -0.4}, "principal_values_in_HSE06_MHz": [17.2, 16.5, 15.7], "axis_of_b_in_HSE06": "-0.17 0.73 0.66"}, {"nucleus": "¹⁷O", "count": 1, "role": "the one with the most spin in HSE06", "place_Å": "2.76 0.22 1.74", "neighbours": "1 O at 2.10 Å and 3 Hf at 2.11 to 2.17 Å", "spin_on_each_atom": {"HSE06": 0.538, "DD-PBE0": 0.532, "r²SCAN": 0.51, "PBEsol": 0.47}, "spin_in_its_sphere_in_HSE06": {"s": 0.013, "p": 0.463}, "isotropic_a_MHz": {"HSE06": -75.9, "DD-PBE0": -72.1, "r²SCAN": -99.7, "PBEsol": -51.2}, "core's_part_of_a_in_HSE06_MHz": 75.8, "axial_b_MHz": {"HSE06": -88.5, "DD-PBE0": -87.5, "r²SCAN": -84.1, "PBEsol": -75.1}, "principal_values_in_HSE06_MHz": [-253, 12.9, 12.3], "axis_of_b_in_HSE06": "0.77 0.26 0.58", "quadrupole_coupling_eQVzz/h_MHz": {"HSE06": -7.61, "DD-PBE0": -7.5, "r²SCAN": -6.96, "PBEsol": -6.08}, "η_in_HSE06": 0.18}, {"nucleus": "¹⁷O", "count": 1, "place_Å": "0.96 0.05 0.69", "from_the_nearest_atom_with_the_most_spin_Å": 2.1, "neighbours": "1 Si at 1.74 Å, 1 Hf at 2.26 Å and 1 La at 2.60 Å", "spin_on_each_atom": {"HSE06": 0.416, "DD-PBE0": 0.415, "r²SCAN": 0.41, "PBEsol": 0.395}, "spin_in_its_sphere_in_HSE06": {"s": 0.012, "p": 0.359}, "isotropic_a_MHz": {"HSE06": -78.3, "DD-PBE0": -74.7, "r²SCAN": -92.6, "PBEsol": -53.2}, "core's_part_of_a_in_HSE06_MHz": 58.8, "axial_b_MHz": {"HSE06": -68.9, "DD-PBE0": -68.7, "r²SCAN": -67.8, "PBEsol": -63.0}, "principal_values_in_HSE06_MHz": [-216, -9.63, -9.23], "axis_of_b_in_HSE06": "0.87 0.02 0.49", "quadrupole_coupling_eQVzz/h_MHz": {"HSE06": 7.26, "DD-PBE0": 7.21, "r²SCAN": 6.9, "PBEsol": 6.62}, "η_in_HSE06": 0.44}, {"nucleus": "¹⁷⁷Hf", "count": 1, "place_Å": "1.06 1.15 2.65", "from_the_nearest_atom_with_the_most_spin_Å": 2.14, "neighbours": "7 O at 2.01 to 2.27 Å", "spin_on_each_atom": {"HSE06": -0.015, "DD-PBE0": -0.014, "r²SCAN": -0.013, "PBEsol": -0.01}, "spin_in_its_sphere_in_HSE06": {"s": -0.001, "p": -0.001, "d": -0.014}, "isotropic_a_MHz": {"HSE06": -20.6, "DD-PBE0": -19.8, "r²SCAN": -18.2, "PBEsol": -14.7}, "axial_b_MHz": {"HSE06": 0.8, "DD-PBE0": 0.77, "r²SCAN": 0.74, "PBEsol": 0.57}, "principal_values_in_HSE06_MHz": [-22.2, -20.7, -19.0]}, {"nucleus": "¹⁷⁷Hf", "count": 1, "place_Å": "3.19 -1.44 2.97", "from_the_nearest_atom_with_the_most_spin_Å": 2.11, "neighbours": "7 O at 2.01 to 2.33 Å", "spin_on_each_atom": {"HSE06": -0.003, "DD-PBE0": -0.002, "r²SCAN": -0.003, "PBEsol": -0.001}, "spin_in_its_sphere_in_HSE06": {"d": -0.003}, "isotropic_a_MHz": {"HSE06": -11.6, "DD-PBE0": -11.4, "r²SCAN": -12.8, "PBEsol": -10.6}, "axial_b_MHz": {"HSE06": 0.57, "DD-PBE0": 0.56, "r²SCAN": 0.49, "PBEsol": 0.48}, "principal_values_in_HSE06_MHz": [-12.6, -11.8, -10.5], "axis_of_b_in_HSE06": "0.38 0.89 -0.24"}, {"nucleus": "¹⁷O", "count": 1, "place_Å": "4.91 -0.34 3.24", "from_the_nearest_atom_with_the_most_spin_Å": 2.68, "neighbours": "3 Hf at 2.05 to 2.12 Å", "spin_on_each_atom": {"HSE06": 0.019, "DD-PBE0": 0.02, "r²SCAN": 0.023, "PBEsol": 0.028}, "spin_in_its_sphere_in_HSE06": {"s": 0.001, "p": 0.017}, "isotropic_a_MHz": {"HSE06": -5.01, "DD-PBE0": -4.86, "r²SCAN": -6.13, "PBEsol": -3.74}, "core's_part_of_a_in_HSE06_MHz": 2.73, "axial_b_MHz": {"HSE06": -3.52, "DD-PBE0": -3.59, "r²SCAN": -4.18, "PBEsol": -4.56}, "principal_values_in_HSE06_MHz": [-12.0, -1.55, -1.42], "axis_of_b_in_HSE06": "0.77 -0.42 0.49", "quadrupole_coupling_eQVzz/h_MHz": {"HSE06": -0.73, "DD-PBE0": -0.7, "r²SCAN": -0.56, "PBEsol": -0.49}, "η_in_HSE06": 0.72}, {"nucleus": "¹⁷⁷Hf", "count": 1, "place_Å": "3.61 1.59 0.30", "from_the_nearest_atom_with_the_most_spin_Å": 2.17, "neighbours": "7 O at 2.04 to 2.23 Å", "spin_on_each_atom": {"HSE06": -0.005, "DD-PBE0": -0.005, "r²SCAN": -0.005, "PBEsol": -0.004}, "spin_in_its_sphere_in_HSE06": {"p": -0.001, "d": -0.005}, "isotropic_a_MHz": {"HSE06": -10.1, "DD-PBE0": -9.76, "r²SCAN": -10.3, "PBEsol": -8.58}, "axial_b_MHz": {"HSE06": -0.52, "DD-PBE0": -0.5, "r²SCAN": -0.52, "PBEsol": -0.4}, "principal_values_in_HSE06_MHz": [-11.1, -9.67, -9.44], "axis_of_b_in_HSE06": "0.38 0.76 -0.52"}], "agreement_between_methods": {"about": "Each is against HSE06. The overlap is 1 − Σ|s − s′|/Σ(|s| + |s′|) over all atoms, and is 1 where their spins are the same. The counts and the mean are over the shells above that have a principal value of 5 MHz or more in HSE06, and the mean is of the changes' sizes, in the principal value whose axis lies nearest to that of HSE06's largest. DD-PBE0 has nearly HSE06's share of exact exchange in this host, so their agreement is little test.", "DD-PBE0": {"overlap_of_the_atoms'_spins": 0.99, "shells_with_the_same_sign_of_a": "8 of 8", "same_strongest_shell": true, "mean_change_in_the_largest_principal_value_percent": 2}, "r²SCAN": {"overlap_of_the_atoms'_spins": 0.97, "shells_with_the_same_sign_of_a": "8 of 8", "same_strongest_shell": true, "mean_change_in_the_largest_principal_value_percent": 10}, "PBEsol": {"overlap_of_the_atoms'_spins": 0.92, "shells_with_the_same_sign_of_a": "8 of 8", "same_strongest_shell": true, "mean_change_in_the_largest_principal_value_percent": 15}}, "host_crystal": {"space_group": "P2_1/c", "primitive_cell_Å": ["5.1136 0.0000 -0.0068", "0.0000 5.1816 0.0000", "-0.8647 0.0000 5.2237"], "supercell_matrix": [[-1, 2, -1], [1, 2, 1], [2, -1, -1]], "nearest_image_Å": 12.4}, "run_times": ["a rough start in PBEsol or PBEsol+U, an HSE06 relaxation, and the couplings in HSE06 and then in the three other methods, in VASP (144 atoms): 15,269 s on 16 vCPUs (AMD EPYC)."]}